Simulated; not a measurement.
{"formula": "Na2ThTe3", "space_group": "C2/m", "property": "band gap", "method": {"name": "HSE06, without phonons or spin–orbit coupling, but for the values that name the coupling", "program": "dft", "known_error": "In our tests on 150 semiconductors to which it gave 1 to 4 eV, HSE06 missed the measured gap by 0.3 eV on average, and was up to about 1 eV too narrow in ionic ones."}, "notes": ["The change that spin–orbit coupling makes to the gap is from HSE06 made self-consistent with it.", "In our tests on 16 gaps under 4 eV, HSE06 with the coupling was 0.2 eV narrower than measured on average, and it can be 1 eV narrower in an ionic crystal.", "Coordinates of k are in the reciprocal axes of the conventional cell."], "values": {"band_gap_eV": 2.28, "gap_type": "direct", "valence_top_at": "zone-boundary point k = (0, 1, 0)", "conduction_bottom_at": "zone-boundary point k = (0, 1, 0)", "least_direct_gap_eV": 2.28, "band_gap_with_spin_orbit_eV": 2.04, "gap_type_with_spin_orbit": "indirect", "least_direct_gap_with_spin_orbit_eV": 2.17}, "structure": {"cell": {"a": 7.868, "b": 13.621, "c": 7.825, "beta": 109.61}, "sites": [["Na", "2a", 0, 0, 0], ["Na", "2d", 0, 0.5, 0.5], ["Na", "4g", 0, 0.3373, 0], ["Th", "4h", 0, 0.1674, 0.5], ["Te", "4i", 0.2355, 0, 0.742], ["Te", "8j", 0.2464, 0.1726, 0.2584]], "relaxed_in": "r²SCAN+rVV10", "starting_structure": "a calculated one, made by putting other elements into a structure from the Materials Project or the Crystallography Open Database and relaxing it with the learned potential PET-OMat"}, "ground_state": {"method": "r²SCAN+rVV10", "program": "dft", "energy_above_hull_meV_per_atom": 0, "band_gap_eV": 2.02, "band_gap_with_spin_orbit_eV": 1.83, "magnetic_order": "none"}, "run_times": {"this_property": ["HSE06 single point with band energies (12 atoms, 3×3×3 k-mesh, bands at 8 k-points): 40 s on 16 vCPUs (Intel Xeon).", "HSE06 single point (12 atoms, 12 k-points): 18 s on 16 vCPUs (Intel Xeon).", "HSE06+SOC single point (12 atoms, 12 k-points): 2.6 min on 16 vCPUs (Intel Xeon).", "Together these used 58 vCPU-minutes."]}}